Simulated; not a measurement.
{"series": "Hf(CH3O)(CH3)* → Hf(CH3)* + CH3O*, on the clean faces of conductors", "what_changes": "the face", "about": "These values are gathered from the members' own records, and the series may have further members that aren't given here. A pair of members is compared in the methods that have both. The methods disagree on it if two put it in opposite orders, each by more than any stated margin, and it's otherwise too close to tell if one is within that margin. Signs are counted likewise. A percentage is null where the mean size is within the margin. Agreement between methods doesn't show that they're right.", "quantities": [{"quantity": "the reaction's energy, in eV", "methods_and_checks": ["Plane-wave PAW DFT. rev-vdW-DF2 made the structures and vibrations, from starts that learned potentials proposed, and r²SCAN+rVV10, optB88-vdW and RPBE are single points on those structures. optB88-vdW is close kin to rev-vdW-DF2, so their agreement shows little, and RPBE has no dispersion, so it binds large fragments too weakly. A star marks what is adsorbed. Each fragment is alone in its cell on a clean face, where a film that grows is crowded and rough. Energies are electronic, with no zero-point energy unless they say so. Against 9 binding energies of H, O and small molecules on Ru, Rh and Ir, derived from measurements, the mean absolute error was 0.33 eV (29% of the mean size) in rev-vdW-DF2, 0.49 (43%) in r²SCAN+rVV10, 0.33 (29%) in optB88-vdW and 0.29 (25%) in RPBE. In rev-vdW-DF2, all of them were too strong. RPBE's error is mostly that of NH₃ and two alkanes, which it binds too weakly or not at all. In rev-vdW-DF2, 7 differences between them of over 0.2 eV (0.61 on average) were 25% off, and 100% had the right sign. So rev-vdW-DF2 missed our pass mark (0.2 eV and 25%, with differences under 50% off and 85% right in sign). Trends between faces are barely tested. No measured case had a halogen, a precursor or a large ligand, or was on Mo or a compound. In all 26 whole reactions that were checked against tabulated enthalpies (of metal halides, carbonyls and RuO₄), all four methods put the way from the gaseous precursor to the film too far uphill, by a mean 1.6 to 1.9 eV a molecule (47% to 57% of the mean size). Their spread doesn't show this error, and how it's shared among the steps is unknown."], "members": [{"member": "HfN(100)", "rev-vdW-DF2": 1.18, "r²SCAN+rVV10": 1.06, "optB88-vdW": 1.13, "RPBE": 0.91}, {"member": "HfSi(210)", "rev-vdW-DF2": 1.01, "r²SCAN+rVV10": 1.18, "optB88-vdW": 1.01, "RPBE": 0.88}], "agreement": {"margin": 0.05, "all methods but RPBE": {"on_each_member's_sign": {"agree": 2, "disagree": 0}, "on_each_pair's_order": {"agree": 0, "disagree": 1}}, "all methods": {"on_each_member's_sign": {"agree": 2, "disagree": 0}, "on_each_pair's_order": {"agree": 0, "disagree": 1}}, "r²SCAN+rVV10 against rev-vdW-DF2": {"on_each_member's_sign": {"agree": 2, "disagree": 0}, "on_each_pair's_order": {"agree": 0, "disagree": 1}, "mean_difference": 0.025, "mean_absolute_difference_as_percent_of_the_mean_size": 13.2, "mean_absolute_difference_in_changes_between_members_as_percent_of_their_mean_size": 170.6}, "optB88-vdW against rev-vdW-DF2": {"on_each_member's_sign": {"agree": 2, "disagree": 0}, "on_each_pair's_order": {"agree": 1, "disagree": 0}, "mean_difference": -0.025, "mean_absolute_difference_as_percent_of_the_mean_size": 2.3, "mean_absolute_difference_in_changes_between_members_as_percent_of_their_mean_size": 29.4}, "RPBE against rev-vdW-DF2": {"on_each_member's_sign": {"agree": 2, "disagree": 0}, "on_each_pair's_order": {"agree": 0, "disagree": 0, "too_close_to_tell": 1}, "mean_difference": -0.2, "mean_absolute_difference_as_percent_of_the_mean_size": 18.3, "mean_absolute_difference_in_changes_between_members_as_percent_of_their_mean_size": 82.4}}}, {"quantity": "the barrier, as the rise from the reactants to the highest of them, the top and the products, in eV", "methods_and_checks": ["Plane-wave PAW DFT. rev-vdW-DF2 made the structures and vibrations, from starts that learned potentials proposed, and r²SCAN+rVV10, optB88-vdW and RPBE are single points on those structures. optB88-vdW is close kin to rev-vdW-DF2, so their agreement shows little, and RPBE has no dispersion, so it binds large fragments too weakly. A star marks what is adsorbed. Each fragment is alone in its cell on a clean face, where a film that grows is crowded and rough. Energies are electronic, with no zero-point energy unless they say so. Against 15 barriers of small molecules on Ru, Rh, Ir and NiAl, derived from measurements (three are those of functionals that match molecular beams, one of them RPBE), the mean absolute error was 0.41 eV (46% of the mean size) in rev-vdW-DF2, 0.50 (55%) in r²SCAN+rVV10, 0.35 (39%) in optB88-vdW and 0.16 (18%) in RPBE. On average rev-vdW-DF2 put the 7 from the gas 0.56 eV (77%) too low, the 5 splittings on the surface 0.29 eV (31%) too low and the 3 recombinations 0.28 eV (22%) too high. In rev-vdW-DF2, 29 differences between them of over 0.2 eV (0.87 on average) were 58% off, and 86% had the right sign. So rev-vdW-DF2 missed our pass mark (0.2 eV and 25%, with differences under 50% off and 85% right in sign). RPBE met it. Trends between faces are barely tested. No measured case had a halogen, a precursor or a large ligand, or was on Mo or a silicide. In all 26 whole reactions that were checked against tabulated enthalpies (of metal halides, carbonyls and RuO₄), all four methods put the way from the gaseous precursor to the film too far uphill, by a mean 1.6 to 1.9 eV a molecule (47% to 57% of the mean size). Their spread doesn't show this error, and how it's shared among the steps is unknown."], "members": [{"member": "HfN(100)", "rev-vdW-DF2": 1.66, "r²SCAN+rVV10": 1.65, "optB88-vdW": 1.64, "RPBE": 1.66}, {"member": "HfSi(210)", "rev-vdW-DF2": 1.56, "r²SCAN+rVV10": 1.75, "optB88-vdW": 1.51, "RPBE": 1.46}], "agreement": {"margin": 0.05, "all methods but RPBE": {"on_each_member's_sign": {"agree": 2, "disagree": 0}, "on_each_pair's_order": {"agree": 0, "disagree": 1}}, "all methods": {"on_each_member's_sign": {"agree": 2, "disagree": 0}, "on_each_pair's_order": {"agree": 0, "disagree": 1}}, "r²SCAN+rVV10 against rev-vdW-DF2": {"on_each_member's_sign": {"agree": 2, "disagree": 0}, "on_each_pair's_order": {"agree": 0, "disagree": 1}, "mean_difference": 0.09, "mean_absolute_difference_as_percent_of_the_mean_size": 6.2, "mean_absolute_difference_in_changes_between_members_as_percent_of_their_mean_size": 200.0}, "optB88-vdW against rev-vdW-DF2": {"on_each_member's_sign": {"agree": 2, "disagree": 0}, "on_each_pair's_order": {"agree": 1, "disagree": 0}, "mean_difference": -0.035, "mean_absolute_difference_as_percent_of_the_mean_size": 2.2, "mean_absolute_difference_in_changes_between_members_as_percent_of_their_mean_size": 30.0}, "RPBE against rev-vdW-DF2": {"on_each_member's_sign": {"agree": 2, "disagree": 0}, "on_each_pair's_order": {"agree": 1, "disagree": 0}, "mean_difference": -0.05, "mean_absolute_difference_as_percent_of_the_mean_size": 3.1, "mean_absolute_difference_in_changes_between_members_as_percent_of_their_mean_size": 100.0}}}]}